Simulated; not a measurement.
{"formula": "Bi2Te2S", "space_group": "P2_1/m", "property": "lattice thermal conductivity", "of": {"temperature_K": 300}, "method": {"name": "the phonons' Boltzmann equation with three-phonon, four-phonon and isotope scattering, and wave-like tunnelling between branches, on forces from r²SCAN+rVV10", "program": "The DFT code, phono3py 4.13 and FourPhonon 1.3, with our own scripts for the force constants", "known_error": "In our test of r²SCAN near 300 K on 7 crystals with such strongly damped phonons, it was typically a factor of 1.4 from the measured value, and mostly too low."}, "notes": ["Te and S are ordered here on sites with like surroundings, over which a real sample may mix them at random. The conductivity is the ordered model's. Scattering by disorder is left out, so the disordered alloy's may be several times lower, above all where it mixes unlike masses.", "The conductivity is a mean over directions, for the perfect lattice as it is at 0 K, whether or not that survives to this temperature.", "The force constants were fitted to the forces in 142 randomly displaced supercells, with Born charges found by perturbation theory with r²SCAN.", "The strongest bonds set the cubic forces' share, which says little of a loosely held atom.", "The carriers' medians are weighted by the heat that each mode carries, and that of the free path needn't be the product of the other two. These medians follow whichever modes still carry the heat, so more scattering can raise them.", "The carriers' speed along a direction is only its part that way, and the figures that name no direction are of the mean.", "Branches are counted from the lowest at each wavevector.", "The phonons' mesh has 935 wavevectors, and a listed mode's share of the heat is that of all its equivalent wavevectors together. The modes nearest Γ also stand for the longer waves that the mesh misses, so their shares, and those of the lowest frequencies, depend on the mesh.", "Tunnelling between branches is in the conductivity, and is left out of the shares of the heat and of the medians.", "An element's sites are numbered in the order in which the structure lists them.", "Wavevectors q are in the reciprocal axes of the conventional cell.", "The vibrations are calculated without spin–orbit coupling, which can shift them with such heavy atoms.", "The remaining notes are on the crystal's structure and ground state.", "The ground state's two gaps alone don't show whether spin–orbit coupling has inverted the bands.", "Without spin–orbit coupling, the gap in r²SCAN+rVV10 of a compound of Pb, Bi or Po can be far wider than the real one, as it is in PbTe and Bi₂Te₃.", "With spin–orbit coupling a gap in r²SCAN+rVV10 is usually too narrow, unless the bands are inverted, so it needn't be nearer the real one than the gap without."], "caution": "Some of these results are doubtful; see the notes after them.", "values": {"conductivity_W_per_m_K": 0.76, "conductivity_by_axis_W_per_m_K": {"a": 1.1, "b": 0.81, "c": 0.39}, "principal_conductivities_W_per_m_K": [0.37, 0.81, 1.1], "isotopically_pure_conductivity_W_per_m_K": 0.76, "conductivity_in_100_nm_grains_W_per_m_K": 0.7, "conductivity_by_axis_within_one_100_nm_grain_W_per_m_K": {"a": 1.0, "b": 0.75, "c": 0.34}, "frequency_below_which_heat_is_carried_in_100_nm_grains_cm-1": {"50%": 39, "90%": 101}, "percent_of_heat_by_the_lowest_three_branches_in_100_nm_grains": 38, "lattice_thermal_diffusivity_mm2_per_s": 0.61, "isochoric_heat_capacity_MJ_per_m3_K": 1.25, "heat_carriers": {"median_free_path_nm": 3.8, "median_speed_km_per_s": 1.2, "median_lifetime_ps": 3.4, "percent_of_heat_capacity_that_carries_half_the_heat": 6.7}, "heat_carriers_along_the_best_direction": {"median_speed_km_per_s": 1.1, "median_lifetime_ps": 2.3, "percent_of_heat_capacity_that_carries_half_the_heat": 4.4}, "heat_carriers_along_the_worst_direction": {"median_speed_km_per_s": 0.94, "median_lifetime_ps": 7.7, "percent_of_heat_capacity_that_carries_half_the_heat": 0.41}, "frequency_below_which_heat_is_carried_cm-1": {"50%": 37, "90%": 98}, "percent_of_heat_by_frequency_cm-1": {"0 to 20": 27, "20 to 40": 28, "40 to 60": 20, "60 to 80": 9, "80 to 100": 7, "100 to 120": 5, "over 120": 4}, "percent_of_heat_by_branch": {"1": 17, "2": 15, "3": 11, "4": 6, "5": 4, "6": 5, "7 to 30": 41}, "modes_that_carry_the_most_heat": [{"branch": 2, "at": "q = (1/11, 0, 0)", "equivalent_wavevectors": 2, "frequency_cm-1": 7, "speed_km_per_s": 1.7, "lifetime_ps": 94, "percent_of_heat": 2.3}, {"branch": 3, "at": "q = (0, 0, 1/5)", "equivalent_wavevectors": 2, "frequency_cm-1": 15, "speed_km_per_s": 2.6, "lifetime_ps": 21, "percent_of_heat": 1.4}, {"branch": 3, "at": "q = (0, 1/17, 0)", "equivalent_wavevectors": 2, "frequency_cm-1": 11, "speed_km_per_s": 2.4, "lifetime_ps": 30, "percent_of_heat": 1.3}, {"branch": 2, "at": "q = (0, 1/17, 0)", "equivalent_wavevectors": 2, "frequency_cm-1": 8, "speed_km_per_s": 1.7, "lifetime_ps": 50, "percent_of_heat": 1.1}, {"branch": 1, "at": "q = (0, 1/17, 1/5)", "equivalent_wavevectors": 4, "frequency_cm-1": 8, "speed_km_per_s": 1.4, "lifetime_ps": 27, "percent_of_heat": 0.8}, {"branch": 2, "at": "q = (0, 1/17, 1/5)", "equivalent_wavevectors": 4, "frequency_cm-1": 9, "speed_km_per_s": 1.3, "lifetime_ps": 29, "percent_of_heat": 0.8}, {"branch": 1, "at": "q = (1/11, 1/17, −1/5)", "equivalent_wavevectors": 4, "frequency_cm-1": 9, "speed_km_per_s": 1.4, "lifetime_ps": 27, "percent_of_heat": 0.7}, {"branch": 3, "at": "q = (0, 1/17, 1/5)", "equivalent_wavevectors": 4, "frequency_cm-1": 19, "speed_km_per_s": 2.3, "lifetime_ps": 8.9, "percent_of_heat": 0.7}], "heat_capacity_weighted_anharmonic_linewidth_percent_of_frequency": 5.4, "cubic_forces_at_classical_thermal_displacements_percent_of_harmonic": 23, "four_phonon_percent_of_heat_carrying_phonons_scattering": 14, "tunnelling_percent_of_conductivity": 18}, "structure": {"cell": {"a": 6.237, "b": 4.355, "c": 12.187, "beta": 101.94}, "sites": [["Bi", "2e", 0.0998, 0.25, 0.1448], ["Bi", "2e", 0.2817, 0.25, 0.5925], ["Te", "2e", 0.6317, 0.25, 0.2312], ["Te", "2e", 0.8039, 0.25, 0.6124], ["S", "2e", 0.7722, 0.25, 0.9571]], "relaxed_in": "r²SCAN+rVV10", "starting_structure": "a calculated one from the Alexandria database"}, "ground_state": {"method": "r²SCAN+rVV10", "program": "dft", "energy_above_hull_meV_per_atom": 95, "magnetic_order": "none"}, "notes_on_the_results": {"notes": ["The direction of the lowest principal value lies 2° from the normal to a and b.", "The conductivity would be 17% higher without four-phonon scattering, and 8% lower in the relaxation-time approximation.", "Our own correction for the longest sound waves, which phono3py's mesh samples poorly, gives 6% of the conductivity.", "The grains' walls are taken to scatter every phonon. The conductivity in grains includes 0.14 W/(m K) of tunnelling, which was calculated again with the walls' scattering added to the modes' widths. The values by axis within one grain include tunnelling.", "Tunnelling isn't calculated again for the mean values without four-phonon scattering and with one isotope of each element, but is held at 0.13 W/(m K).", "By the fitted force constants, the lowest optical mode at Γ is 24 cm⁻¹, moving the atoms mostly along a, with 88% of its kinetic energy on Bi (50% on Bi2 and 38% on Bi1); and the lowest mode of the waves that double the cell, at q = (1/2, 0, 1/2), is 11 cm⁻¹, moving the atoms mostly along b, with 59% of its kinetic energy on Bi (42% on Bi1 and 17% on Bi2) and 33% on Te (17% on Te1 and 16% on Te2). Under 40 cm⁻¹ the fit can be off by tens of cm⁻¹, and can hide a weak instability. A mode can be low because its atoms are heavy, so these shares needn't show which atom is held most loosely.", "At 300 K its phonons are strongly damped. Heat then also shifts their frequencies, which is left out, and can change the value by a third or more.", "A separate calculation of its harmonic spectrum, by frozen waves, found no imaginary mode at its own wavevectors.", "The remaining notes are on the crystal's structure and ground state.", "Started from a learned potential's guess instead, DFT relaxes the crystal into another form, with space group P2_1/m and 34.35 Å³ per atom, which is 41 meV per atom lower.", "The crystal lies 95 meV per atom above another structure of this formula, a measured one (COD 9012420) in space group R-3m."]}, "run_times": {"this_property": ["Drawing of randomly displaced supercells: 2 s on 4 vCPUs (AMD EPYC).", "r²SCAN+rVV10 single point, 146 runs: from 13 s (30 atoms, 24 k-points) to 3.0 min (50 atoms, 36 k-points) on 16 vCPUs, summing to 1.9 h.", "r²SCAN DFPT permittivity and Born charges with their ground state (10 atoms, 120 k-points, 429-point k-mesh for the density and further k-points of its own for the field's response): 6.6 min on 16 vCPUs (Intel Xeon).", "phono3py and FourPhonon, phonon Boltzmann transport with three-phonon scattering and randomly sampled four-phonon processes, after a fit of force constants to given forces (10 atoms, 935 three-phonon q-points): 7.2 min on 16 vCPUs (Intel Xeon).", "Together these used 35 vCPU-hours."]}}